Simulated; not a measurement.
{"formula": "Cs2Ag2NpTe4", "space_group": "C2/m", "property": "Mössbauer parameters", "of": {"nucleus": "237Np"}, "method": {"name": "r²SCAN+rVV10", "program": "dft", "known_error": "In our tests its isomer shifts missed 6 measured ones by 6 mm/s on average, of a range of 92."}, "notes": ["The parameters are for atoms at rest. They are calculated with harder PAW data than usual. Velocities are for the γ ray of 59.54 keV. The coupling is eQVzz, for the ground level's tabulated quadrupole moment Q of +3886 mb (Stone, IAEA, INDC(NDS)-0833, 2021).", "The isomer shift is against NpAl₂, from the density at the nucleus by a straight line that is fitted to the measured shifts of 6 sites. So few sites, of which only one is in a metal, make the known error itself unsure. The one of Np(VI) was missed by 16 mm/s when it was left out of the fit. We haven't compared this nucleus's calculated couplings with measured ones.", "Spin–orbit coupling is left out, which can move the gradients at and beside Np and Te. In our tests it moved some heavy elements' by next to nothing, and Bi's in Bi₂Se₃ by over half.", "The gradients are those of the magnetic state, whose order, uneven filling of the orbitals or slight distortion can give a site a gradient or an asymmetry that the structure's symmetry forbids.", "The remaining notes are on the crystal's structure and ground state.", "A partly filled 5f shell has several states in r²SCAN, and a calculation can end in one that is up to 0.1 eV per atom above the lowest, with another gap and another ranking of the magnetic orders.", "The ground state's moments on neptunium are the spins alone, without the orbital moments that spin–orbit coupling brings. The real moments on neptunium, and their order, may be quite different, or they may vanish.", "r²SCAN+rVV10 can choose the wrong magnetic order, or give one to a crystal that really has none."], "caution": "The crystal's structure or ground state is in some doubt; see the notes after the results.", "structure": {"cell": {"a": 16.447, "b": 4.526, "c": 8.935, "beta": 108.75}, "sites": [["Cs", "4i", 0.1341, 0, 0.5678], ["Ag", "4i", 0.3165, 0, 0.0158], ["Np", "2a", 0, 0, 0], ["Te", "4i", 0.1921, 0, 0.1813], ["Te", "4i", 0.4852, 0, 0.2277]], "relaxed_in": "r²SCAN+rVV10", "starting_structure": "a calculated one from the Alexandria database"}, "values": {"sites": {"Np": {"isomer_shift_mm_per_s": 8, "quadrupole_coupling_mm_per_s": null}}}, "ground_state": {"method": "r²SCAN+rVV10", "program": "dft", "energy_above_hull_meV_per_atom": 0, "magnetic_order": "antiferromagnetic"}, "notes_on_the_results": {"notes": ["At Np the calculation gives a quadrupole coupling eQVzz of −14.33 mm/s, from Vzz = −7.32 at 36° to its shortest bond (to Te) and η = 0.86, with Vzz in 10²¹ V/m².", "No quadrupole coupling is given as a value, since the f shell may be partly filled, and this calculation can't be relied on for which of its orbitals are filled.", "No hyperfine field is given, since at Np it usually comes mostly from the 5f electrons' orbital moment, which needs spin–orbit coupling.", "The remaining notes are on the crystal's structure and ground state.", "The ground state's band edges weren't searched for again with spin–orbit coupling, so its gap with that may be too wide.", "In r²SCAN+rVV10, a gap as narrow as this crystal's is often half the real one, or less."]}, "run_times": {"this_property": ["r²SCAN+rVV10 single point with electric field gradients (18 atoms, 64 k-points, spin-polarised, 800 eV cutoff): 16 min on 16 vCPUs (AMD EPYC)."]}}